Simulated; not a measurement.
{"formula": "MnFe3Te4", "space_group": "Cm", "property": "lattice thermal conductivity", "of": {"temperature_K": 300}, "method": {"name": "the phonons' Boltzmann equation with three-phonon, four-phonon and isotope scattering but none by spins, and wave-like tunnelling between branches, on forces from r²SCAN", "program": "The DFT code, phono3py 4.13 and FourPhonon 1.3, with our own scripts for the force constants", "known_error": "In our test of r²SCAN near 300 K on 44 crystals that are bonded in three dimensions, it lay typically 13% above single crystals' measured values and 50% above polycrystals', and one in ten was off by a factor of 2. None of those was a metal or a magnet, or held hydrogen."}, "notes": ["The crystal is taken as perfectly ordered, and any mixing of its elements on one kind of site, as in a solid solution, would usually lower the conductivity, and greatly if their masses differ widely.", "The conductivity is a mean over directions, for the perfect lattice as it is at 0 K, whether or not that survives to this temperature.", "The force constants were fitted to the forces in 86 randomly displaced supercells, without the long-range forces of Born charges, for which the crystal's gap in r²SCAN is too narrow.", "The forces are those of the antiferromagnetic state that was calculated, at 0 K. Heat that the spins carry is left out, and so is their scattering of phonons. That scattering would lower the lattice's part, above all where the spins are disordered. In our test at 300 K, MnF₂, MnO and MnTe, and NiO and Fe₂O₃ with a U, came out at 0.7 to 1.4 times their measured conductivities, but Cr₂O₃ at 3.4 times.", "The strongest bonds set the cubic forces' share, which says little of a loosely held atom.", "The carriers' medians are weighted by the heat that each mode carries, and that of the free path needn't be the product of the other two. These medians follow whichever modes still carry the heat, so more scattering can raise them.", "Branches are counted from the lowest at each wavevector.", "The phonons' mesh has 1,386 wavevectors, and a listed mode's share of the heat is that of all its equivalent wavevectors together. The modes nearest Γ also stand for the longer waves that the mesh misses, so their shares, and those of the lowest frequencies, depend on the mesh.", "Tunnelling between branches is in the conductivity, and is left out of the shares of the heat and of the medians.", "The grains' walls are taken to scatter every phonon. The values by axis within one grain include tunnelling.", "An element's sites are numbered in the order in which the structure lists them.", "The heat capacity and the diffusivity too are the vibrations' alone.", "Wavevectors q are in the reciprocal axes of the conventional cell.", "The values leave out spin–orbit coupling.", "The remaining notes are on the crystal's structure and ground state.", "r²SCAN's large moments can open a gap in a chalcogenide or pnictide of Fe, Co or Ni that is really a metal, as FeSe is, though a real gap may also be over twice as wide.", "r²SCAN can choose the wrong magnetic order, or give one to a crystal that really has none."], "caution": "The crystal's structure or ground state is in some doubt; see the notes after the results.", "structure": {"cell": {"a": 8.335, "b": 8.451, "c": 6.155, "beta": 91.94}, "sites": [["Mn", "2a", 0, 0, 0], ["Fe", "2a", 0.0187, 0, 0.5086], ["Fe", "4b", 0.2696, 0.2561, 0.0052], ["Te", "2a", 0.2694, 0, 0.2554], ["Te", "2a", 0.7511, 0, 0.2734], ["Te", "4b", 0.0135, 0.2598, 0.742]], "relaxed_in": "r²SCAN", "starting_structure": "a guess, made by putting other elements into a known structure and scaling its cell"}, "values": {"conductivity_W_per_m_K": 2.9, "conductivity_by_axis_W_per_m_K": {"a": 2.8, "b": 2.6, "c": 3.2}, "isotopically_pure_conductivity_W_per_m_K": 2.9, "conductivity_in_100_nm_grains_W_per_m_K": 1.6, "conductivity_by_axis_within_one_100_nm_grain_W_per_m_K": {"a": 1.5, "b": 1.5, "c": 1.7}, "frequency_below_which_heat_is_carried_in_100_nm_grains_cm-1": {"50%": 34, "90%": 60}, "percent_of_heat_by_the_lowest_three_branches_in_100_nm_grains": 84, "lattice_thermal_diffusivity_mm2_per_s": 1.9, "isochoric_heat_capacity_MJ_per_m3_K": 1.47, "heat_carriers": {"median_free_path_nm": 72, "median_speed_km_per_s": 1.6, "median_lifetime_ps": 42, "percent_of_heat_capacity_that_carries_half_the_heat": 0.81}, "frequency_below_which_heat_is_carried_cm-1": {"50%": 27, "90%": 48}, "percent_of_heat_by_frequency_cm-1": {"0 to 10": 7, "10 to 20": 29, "20 to 30": 21, "30 to 40": 25, "40 to 50": 10, "50 to 60": 3, "60 to 70": 1, "over 70": 5}, "percent_of_heat_by_branch": {"1": 26, "2": 36, "3": 30, "4": 2, "5": 1, "6": 1, "7 to 24": 5}, "modes_that_carry_the_most_heat": [{"branch": 3, "at": "q = (0, 0, 1/11)", "equivalent_wavevectors": 2, "frequency_cm-1": 14, "speed_km_per_s": 2.8, "lifetime_ps": 200, "percent_of_heat": 2.9}, {"branch": 3, "at": "q = (1/9, 0, 0)", "equivalent_wavevectors": 2, "frequency_cm-1": 13, "speed_km_per_s": 2.9, "lifetime_ps": 170, "percent_of_heat": 2.1}, {"branch": 2, "at": "q = (1/9, 0, 0)", "equivalent_wavevectors": 2, "frequency_cm-1": 8, "speed_km_per_s": 1.9, "lifetime_ps": 350, "percent_of_heat": 1.8}, {"branch": 3, "at": "q = (0, 1/7, 0)", "equivalent_wavevectors": 2, "frequency_cm-1": 16, "speed_km_per_s": 2.8, "lifetime_ps": 100, "percent_of_heat": 1.8}, {"branch": 1, "at": "q = (1/9, 1/7, 0)", "equivalent_wavevectors": 4, "frequency_cm-1": 12, "speed_km_per_s": 1.7, "lifetime_ps": 190, "percent_of_heat": 1.7}, {"branch": 3, "at": "q = (0, 1/7, 1/11)", "equivalent_wavevectors": 4, "frequency_cm-1": 22, "speed_km_per_s": 2.8, "lifetime_ps": 67, "percent_of_heat": 1.7}, {"branch": 2, "at": "q = (1/9, 1/7, 0)", "equivalent_wavevectors": 4, "frequency_cm-1": 13, "speed_km_per_s": 1.7, "lifetime_ps": 170, "percent_of_heat": 1.6}, {"branch": 2, "at": "q = (0, 0, 1/11)", "equivalent_wavevectors": 2, "frequency_cm-1": 9, "speed_km_per_s": 1.8, "lifetime_ps": 280, "percent_of_heat": 1.6}], "heat_capacity_weighted_anharmonic_linewidth_percent_of_frequency": 1.4, "cubic_forces_at_classical_thermal_displacements_percent_of_harmonic": 23, "four_phonon_percent_of_heat_carrying_phonons_scattering": 12, "tunnelling_percent_of_conductivity": 2}, "ground_state": {"method": "r²SCAN", "program": "dft", "energy_above_hull_meV_per_atom": 107, "magnetic_order": "antiferromagnetic", "kind_of_order_is_decided_in_this_method": false}, "notes_on_the_results": {"notes": ["The conductivity would be 15% higher without four-phonon scattering, and unchanged in the relaxation-time approximation.", "Our own correction for the longest sound waves, which phono3py's mesh samples poorly, gives 12% of the conductivity.", "By the fitted force constants, the lowest optical mode at Γ is 53 cm⁻¹, with 70% of its kinetic energy on Te (46% on Te3 and 24% on Te2) and 30% on Fe (19% on Fe2 and 10% on Fe1); and the lowest mode of the waves that double the cell, at q = (1, 0, 1/2), is 34 cm⁻¹, with 71% of its kinetic energy on Te (43% on Te3 and 26% on Te2) and 29% on Fe (23% on Fe2). Under 40 cm⁻¹ the fit can be off by tens of cm⁻¹, and can hide a weak instability. A mode can be low because its atoms are heavy, so these shares needn't show which atom is held most loosely.", "A separate calculation of its harmonic spectrum, by frozen waves, found no imaginary mode at its own wavevectors.", "The remaining notes are on the crystal's structure and ground state.", "The crystal's relaxation began in space group P-43m with 8 atoms in the primitive cell, and didn't keep that symmetry.", "The magnetic order is undecided, since the states that were compared may fill their orbitals differently."]}, "run_times": {"this_property": ["Drawing of randomly displaced supercells: 2 s on 4 vCPUs (AMD EPYC).", "r²SCAN single point, 90 runs (spin-polarised): from 65 s (48 atoms, 16 k-points) to 11 min (80 atoms, 40 k-points) on 16 vCPUs, summing to 5.3 h.", "phono3py and FourPhonon, phonon Boltzmann transport with three-phonon scattering and randomly sampled four-phonon processes, after a fit of force constants to given forces (8 atoms, 1,386 three-phonon q-points): 5.1 min on 16 vCPUs (Intel Xeon).", "Together these used 86 vCPU-hours."]}}